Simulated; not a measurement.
{"material": "amorphous Nd₂Ti₂O₇ on monolayer WSe₂", "family": "amorphous insulators on monolayer channels", "design": {"channel": "WSe2", "host": "Ti", "guest": "Nd", "share": 0.5, "nitrogen": 0}, "what": "one periodic stack of amorphous Nd₂Ti₂O₇ and monolayer WSe₂, with two interfaces", "formula": "Nd22Ti22W12H8O81Se24", "method": "A stack is periodic, with one perfect trigonal prismatic sheet of 12 formula units between the two faces of a film of the insulator. The film was melted and quenched alone by the learned potential PET-MAD, with every mass set to 25 u, and four hydrogens on each face, which extra anions balance (two H₂O in an oxide). Restraints kept it within 21 Å, the anions apart, and each hydrogen on an anion near its face. That potential, with D3's dispersion, laid the sheet on the film and set the stack's height. Then r²SCAN+rVV10 relaxed its atoms for up to about eight steps at Γ, and r²SCAN at one other k-point lined up the sheet and the film's middle by the potentials at their atoms. The insulator's edges are medians over 6 cells of the glass alone, which PET-MAD quenched and r²SCAN relaxed. They are from PBE0 with 1/ε∞ of exact exchange, in one snapshot of PET-MAD's zero-point and 300 K vibrations. The sheet is cut from the 2H crystal, as r²SCAN+rVV10 relaxes that. Its edges are the free sheet's in HSE06, each moved as spin–orbit coupling moves r²SCAN's. The code is our DFT code, but for the crystal, the spin–orbit shifts and the glass's ε∞, which are VASP's.", "check_against_measurements": {"summary": "This method failed its check, against 20 barriers for holes by photoemission on MoS₂ and WS₂ of one or more layers. A change of insulator was 1.31 eV off (root mean square), where 0.5 was allowed and predicting no change gives 1.28. The values were 1.0 eV off, and the worst, one each of TiO₂ and ZnO, 2.5 eV. Three changes of channel on silica were 0.95 eV off, against 0.57. Six conduction edges by internal photoemission were from 0.4 eV too low to 1.4 eV too high. These figures are from before hydrogen was tethered to the anions in the melt. The channel's gap, which the barrier for electrons subtracts, is unchecked, as are the density, the permittivity and the bonds.", "properties": {}}, "known_limit": "Where our DFT code holds a lanthanide's 4f shell in the core, it uses pslibrary's PAW files with an added f projector. That projector was set by agreement with VASP, so a repeat in VASP isn't wholly independent.", "caveats": ["The barriers rest on the dipoles of the film's faces, which the potential and the assumed amount of hydrogen set, and the standard errors leave that out. The potential feels no long-range field, and nothing keeps a film unpolarised. So a stack's barriers are for the film's middle, between faces whose own can differ by 2 eV. An insulator that is grown on a sheet may meet it quite differently, and its screening of the sheet's gap isn't included.", "A stack has a gap if r²SCAN gives it over 0.3 eV at its one k-point. The others are averaged in, and the mean is unsound if they are the majority.", "The learned potential treated Nd as La. DFT has Nd with its 4f shell in the core, so the edges leave out any 4f levels.", "By our own rule, a cell is partly crystallised if its cations' strongest Bragg peak is over half a perfect crystal's. Glassy ones have 0.15 to 0.4 of it, and some lie between.", "The hybrid's gaps of these glasses can miss those of real films by about 2 eV either way. Silica's is 9.9 eV against a measured 8.9 (Afanas'ev and Stesmans, 2000).", "The quick quench leaves defects in some films, such as molecules of water, or silicon with under four anions."], "this_stack": {"electron_barrier_ev": 1.964, "hole_barrier_ev": 1.473, "r2scan_gap_at_one_k_point_ev": 2.244}, "mean_of_all_stacks": {"electron_barrier_ev": 1.732, "hole_barrier_ev": 1.704, "percent_with_a_gap": 100.0}, "partly_crystallised": false, "strongest_bragg_peak_of_the_cations": 0.288, "closest_pair_across_without_hydrogen": {"atoms": "Se–O", "angstrom": 3.05}, "hydrogens_on_no_anion": 0, "oxygens_with_two_or_more_hydrogens": 1, "quench_ps": 14.7, "structure_from_learned_potential": {"lattice_angstrom": [[11.424, 0.0, 0.0], [-5.712, 9.894, 0.0], [0.0, 0.0, 25.061]], "sites_fractional": [["W", 0.1689, 0.683, 0.0589], ["Se", 0.8341, 0.3477, 0.9935], ["Se", 0.8343, 0.3494, 0.1264], ["W", 0.3345, 0.0163, 0.0594], ["Se", 0.0016, 0.6821, 0.994], ["Se", 0.0008, 0.6831, 0.1245], ["W", 0.1677, 0.1827, 0.0589], ["Se", 0.8347, 0.8505, 0.9928], ["Se", 0.8336, 0.8489, 0.1244], ["W", 0.3342, 0.5148, 0.0579], ["Se", 0.0015, 0.1834, 0.9921], ["Se", 0.0007, 0.1824, 0.1252], ["W", 0.5021, 0.8496, 0.0589], ["Se", 0.1662, 0.515, 0.9923], ["Se", 0.1688, 0.5167, 0.1246], ["W", 0.4996, 0.3475, 0.0588], ["Se", 0.169, 0.0166, 0.9926], ["Se", 0.1674, 0.0157, 0.1254], ["W", 0.6673, 0.682, 0.0578], ["Se", 0.334, 0.3476, 0.9921], ["Se", 0.334, 0.3498, 0.125], ["W", 0.8344, 0.0171, 0.0587], ["Se", 0.5009, 0.6827, 0.9918], ["Se", 0.5004, 0.6811, 0.1235], ["W", 0.6672, 0.182, 0.0598], ["Se", 0.3359, 0.8506, 0.9933], ["Se", 0.335, 0.8489, 0.1254], ["W", 0.8336, 0.5141, 0.0592], ["Se", 0.5013, 0.1815, 0.993], ["Se", 0.5001, 0.1822, 0.1264], ["W", 0.0019, 0.8509, 0.0588], ["Se", 0.6678, 0.5142, 0.9922], ["Se", 0.6664, 0.5157, 0.1238], ["W", 0.0005, 0.3488, 0.0594], ["Se", 0.6677, 0.0166, 0.9927], ["Se", 0.6676, 0.0148, 0.1256], ["Ti", 0.6605, 0.5089, 0.5513], ["Ti", 0.7451, 0.0048, 0.4837], ["O", 0.1437, 0.7208, 0.701], ["Nd", 0.5868, 0.1474, 0.5545], ["O", 0.8971, 0.0753, 0.7338], ["O", 0.2732, 0.6675, 0.4329], ["O", 0.2355, 0.2808, 0.4299], ["Ti", 0.15, 0.8389, 0.7472], ["O", 0.582, 0.0513, 0.7158], ["Nd", 0.1588, 0.8414, 0.6075], ["O", 0.6269, 0.6285, 0.7088], ["Nd", 0.2769, 0.2133, 0.5153], ["Ti", 0.5081, 0.905, 0.6576], ["Nd", 0.6522, 0.4407, 0.6957], ["O", 0.8335, 0.4066, 0.6686], ["Nd", 0.8087, 0.1847, 0.6791], ["O", 0.7022, 0.8449, 0.5144], ["O", 0.1706, 0.0126, 0.4593], ["O", 0.2529, 0.7349, 0.8716], ["O", 0.5609, 0.9557, 0.4993], ["O", 0.8622, 0.2983, 0.395], ["O", 0.1594, 0.4103, 0.2436], ["O", 0.5251, 0.6823, 0.4355], ["Nd", 0.6917, 0.6121, 0.4206], ["Nd", 0.0518, 0.7332, 0.3491], ["O", 0.89, 0.7292, 0.8797], ["O", 0.6429, 0.6911, 0.2378], ["O", 0.657, 0.8463, 0.6669], ["O", 0.9028, 0.9716, 0.842], ["O", 0.9183, 0.7887, 0.2793], ["O", 0.368, 0.4902, 0.6631], ["Nd", 0.2409, 0.6163, 0.7694], ["O", 0.5927, 0.6283, 0.5923], ["O", 0.5483, 0.2614, 0.6312], ["O", 0.7472, 0.3906, 0.5446], ["Ti", 0.9604, 0.1928, 0.5612], ["O", 0.2928, 0.2745, 0.3049], ["O", 0.2445, 0.8371, 0.2957], ["Ti", 0.8144, 0.335, 0.4584], ["Nd", 0.1021, 0.4029, 0.4065], ["O", 0.3965, 0.101, 0.5148], ["O", 0.8042, 0.1917, 0.5078], ["O", 0.1192, 0.9687, 0.3431], ["O", 0.2563, 0.0186, 0.7177], ["Nd", 0.0756, 0.0741, 0.6865], ["Ti", 0.3007, 0.3837, 0.7283], ["O", 0.7642, 0.0124, 0.4105], ["Nd", 0.912, 0.9648, 0.3442], ["O", 0.0253, 0.2275, 0.3317], ["Ti", 0.1385, 0.2676, 0.277], ["O", 0.5332, 0.0977, 0.8225], ["O", 0.0517, 0.6022, 0.5775], ["O", 0.6963, 0.7344, 0.3344], ["O", 0.7669, 0.6417, 0.5092], ["O", 0.0531, 0.7328, 0.8084], ["O", 0.1755, 0.0041, 0.8513], ["Ti", 0.3479, 0.3435, 0.3739], ["O", 0.987, 0.4695, 0.4734], ["O", 0.9296, 0.0621, 0.5111], ["O", 0.0776, 0.0932, 0.2459], ["O", 0.7818, 0.3647, 0.8694], ["O", 0.4881, 0.8969, 0.383], ["O", 0.018, 0.8547, 0.5433], ["O", 0.2311, 0.5479, 0.5262], ["O", 0.6324, 0.2004, 0.3295], ["O", 0.9378, 0.3302, 0.5975], ["Ti", 0.4093, 0.6852, 0.3905], ["Ti", 0.1437, 0.6352, 0.5041], ["O", 0.1929, 0.222, 0.7714], ["O", 0.43, 0.7015, 0.3151], ["O", 0.7076, 0.4015, 0.435], ["Nd", 0.2481, 0.6545, 0.2565], ["O", 0.2739, 0.8006, 0.5279], ["Ti", 0.5043, 0.9464, 0.7749], ["Ti", 0.6444, 0.045, 0.3694], ["Nd", 0.743, 0.8471, 0.7542], ["O", 0.8187, 0.2546, 0.7732], ["Ti", 0.5828, 0.8045, 0.277], ["O", 0.3253, 0.4926, 0.3701], ["Nd", 0.9782, 0.5597, 0.8734], ["O", 0.645, 0.0329, 0.6157], ["O", 0.0794, 0.4629, 0.8273], ["O", 0.009, 0.5865, 0.248], ["O", 0.5009, 0.4076, 0.5198], ["Ti", 0.3851, 0.1383, 0.6584], ["Ti", 0.5326, 0.6584, 0.6548], ["O", 0.9208, 0.0848, 0.6198], ["O", 0.6944, 0.9806, 0.3076], ["O", 0.72, 0.4802, 0.2499], ["O", 0.4386, 0.7948, 0.7241], ["Nd", 0.1813, 0.4837, 0.617], ["Ti", 0.0144, 0.8793, 0.8335], ["Ti", 0.8738, 0.4696, 0.5999], ["O", 0.5284, 0.4101, 0.3772], ["Ti", 0.0261, 0.8573, 0.4705], ["O", 0.0027, 0.8949, 0.7608], ["Nd", 0.3521, 0.955, 0.4482], ["O", 0.7851, 0.5685, 0.6141], ["O", 0.6012, 0.1439, 0.4294], ["Ti", 0.6916, 0.2634, 0.8133], ["Ti", 0.5722, 0.2604, 0.3863], ["Ti", 0.7594, 0.6491, 0.2891], ["O", 0.6121, 0.8987, 0.807], ["O", 0.1422, 0.2905, 0.5676], ["O", 0.9938, 0.8705, 0.6513], ["O", 0.3943, 0.9784, 0.6358], ["O", 0.488, 0.814, 0.2256], ["O", 0.0759, 0.532, 0.3399], ["O", 0.6074, 0.3429, 0.7816], ["O", 0.2532, 0.1128, 0.6151], ["Nd", 0.3602, 0.1561, 0.7954], ["Nd", 0.8626, 0.3982, 0.3027], ["Nd", 0.8318, 0.8403, 0.5861], ["O", 0.3906, 0.1495, 0.3802], ["O", 0.3092, 0.8766, 0.7869], ["O", 0.8162, 0.567, 0.342], ["Nd", 0.2881, 0.0542, 0.293], ["O", 0.093, 0.7466, 0.4504], ["Nd", 0.468, 0.731, 0.5248], ["O", 0.4173, 0.7323, 0.6201], ["O", 0.9025, 0.8219, 0.4156], ["O", 0.1366, 0.3878, 0.7155], ["O", 0.3686, 0.5074, 0.7769], ["Nd", 0.0056, 0.2385, 0.8027], ["O", 0.3996, 0.2822, 0.709], ["H", 0.0318, 0.0556, 0.2127], ["H", 0.6156, 0.6685, 0.2011], ["H", 0.6744, 0.4564, 0.216], ["H", 0.9672, 0.6179, 0.2229], ["H", 0.8441, 0.743, 0.9092], ["H", 0.2735, 0.812, 0.8468], ["H", 0.3156, 0.7718, 0.901], ["H", 0.846, 0.9498, 0.8731]]}, "structure_after_r2scan": {"lattice_angstrom": [[11.424, 0.0, 0.0], [-5.712, 9.894, 0.0], [0.0, 0.0, 25.061]], "sites_fractional": [["W", 0.2129, 0.7327, 0.0575], ["Se", 0.8812, 0.4003, 0.9907], ["Se", 0.8771, 0.3974, 0.1237], ["W", 0.3783, 0.0664, 0.0563], ["Se", 0.0464, 0.7319, 0.9911], ["Se", 0.0458, 0.7334, 0.124], ["W", 0.2121, 0.2321, 0.0573], ["Se", 0.8796, 0.9001, 0.9901], ["Se", 0.8781, 0.8986, 0.1232], ["W", 0.3787, 0.5653, 0.0569], ["Se", 0.046, 0.2334, 0.9906], ["Se", 0.0452, 0.2315, 0.1242], ["W", 0.5462, 0.8997, 0.0564], ["Se", 0.2117, 0.5652, 0.9908], ["Se", 0.2131, 0.5665, 0.1244], ["W", 0.5452, 0.399, 0.0567], ["Se", 0.2116, 0.0663, 0.9898], ["Se", 0.2126, 0.0653, 0.1236], ["W", 0.7122, 0.7321, 0.0561], ["Se", 0.3782, 0.3986, 0.9903], ["Se", 0.379, 0.399, 0.124], ["W", 0.8787, 0.0663, 0.0568], ["Se", 0.5448, 0.7317, 0.9896], ["Se", 0.5461, 0.7332, 0.1221], ["W", 0.7118, 0.2321, 0.0561], ["Se", 0.3792, 0.8995, 0.9904], ["Se", 0.3803, 0.901, 0.1233], ["W", 0.8789, 0.5657, 0.0574], ["Se", 0.5453, 0.233, 0.9895], ["Se", 0.5454, 0.2324, 0.1232], ["W", 0.0461, 0.8997, 0.0568], ["Se", 0.7121, 0.5644, 0.9901], ["Se", 0.7118, 0.5665, 0.1233], ["W", 0.046, 0.3992, 0.0579], ["Se", 0.7127, 0.066, 0.9894], ["Se", 0.7117, 0.0659, 0.1233], ["Ti", 0.6432, 0.489, 0.5502], ["Ti", 0.7406, 0.9969, 0.4874], ["O", 0.1375, 0.7003, 0.6956], ["Nd", 0.5838, 0.1392, 0.5535], ["O", 0.8859, 0.0616, 0.7299], ["O", 0.2617, 0.6586, 0.4344], ["O", 0.2234, 0.278, 0.4332], ["Ti", 0.136, 0.8137, 0.7434], ["O", 0.5787, 0.0242, 0.7168], ["Nd", 0.1525, 0.823, 0.6067], ["O", 0.6186, 0.6151, 0.7083], ["Nd", 0.2662, 0.1997, 0.517], ["Ti", 0.5045, 0.8955, 0.6571], ["Nd", 0.6327, 0.4218, 0.6907], ["O", 0.8075, 0.3802, 0.6657], ["Nd", 0.8035, 0.1699, 0.6761], ["O", 0.7049, 0.8485, 0.5251], ["O", 0.1661, 0.0089, 0.4627], ["O", 0.2075, 0.7338, 0.8796], ["O", 0.5521, 0.9459, 0.501], ["O", 0.8579, 0.2772, 0.3959], ["O", 0.1666, 0.3971, 0.248], ["O", 0.5184, 0.6734, 0.4405], ["Nd", 0.6849, 0.6045, 0.4207], ["Nd", 0.049, 0.735, 0.3613], ["O", 0.885, 0.7197, 0.8778], ["O", 0.6098, 0.6786, 0.2421], ["O", 0.655, 0.8328, 0.6623], ["O", 0.9012, 0.9732, 0.8397], ["O", 0.893, 0.82, 0.2736], ["O", 0.351, 0.479, 0.6633], ["Nd", 0.2261, 0.5931, 0.7589], ["O", 0.5755, 0.6052, 0.5938], ["O", 0.5289, 0.2505, 0.6252], ["O", 0.7402, 0.3779, 0.5414], ["Ti", 0.957, 0.1757, 0.5612], ["O", 0.2924, 0.2655, 0.31], ["O", 0.2118, 0.817, 0.2967], ["Ti", 0.8081, 0.3224, 0.4577], ["Nd", 0.0929, 0.3932, 0.4061], ["O", 0.385, 0.087, 0.5217], ["O", 0.7968, 0.1791, 0.5109], ["O", 0.0956, 0.9559, 0.3482], ["O", 0.2456, 0.9982, 0.7177], ["Nd", 0.0595, 0.0467, 0.6855], ["Ti", 0.2833, 0.3629, 0.7252], ["O", 0.7488, 0.9954, 0.4129], ["Nd", 0.8923, 0.9534, 0.3516], ["O", 0.0227, 0.204, 0.3327], ["Ti", 0.1372, 0.247, 0.2781], ["O", 0.5122, 0.0756, 0.8173], ["O", 0.0449, 0.5854, 0.5784], ["O", 0.6811, 0.7279, 0.3398], ["O", 0.7455, 0.627, 0.5097], ["O", 0.0234, 0.7072, 0.7994], ["O", 0.1698, 0.9792, 0.8409], ["Ti", 0.337, 0.3445, 0.3782], ["O", 0.9855, 0.4558, 0.473], ["O", 0.9369, 0.0674, 0.5041], ["O", 0.104, 0.0839, 0.241], ["O", 0.7659, 0.3454, 0.8651], ["O", 0.4778, 0.8938, 0.3893], ["O", 0.0058, 0.8392, 0.5463], ["O", 0.2343, 0.5386, 0.5259], ["O", 0.6249, 0.1965, 0.3354], ["O", 0.9334, 0.3148, 0.5991], ["Ti", 0.4045, 0.6823, 0.3949], ["Ti", 0.1438, 0.6224, 0.504], ["O", 0.1757, 0.199, 0.7662], ["O", 0.4118, 0.7015, 0.3193], ["O", 0.7273, 0.4074, 0.4237], ["Nd", 0.2132, 0.6256, 0.2665], ["O", 0.2696, 0.7868, 0.5308], ["Ti", 0.4904, 0.9171, 0.7755], ["Ti", 0.6361, 0.0372, 0.3727], ["Nd", 0.7302, 0.8383, 0.7501], ["O", 0.8058, 0.2374, 0.7692], ["Ti", 0.5527, 0.7988, 0.2762], ["O", 0.3169, 0.4921, 0.3713], ["Nd", 0.9627, 0.5456, 0.8643], ["O", 0.6372, 0.0261, 0.616], ["O", 0.0714, 0.4555, 0.8219], ["O", 0.9805, 0.5295, 0.2415], ["O", 0.4892, 0.3858, 0.5163], ["Ti", 0.3703, 0.1214, 0.6543], ["Ti", 0.5194, 0.6446, 0.6561], ["O", 0.9132, 0.0594, 0.6172], ["O", 0.6711, 0.9702, 0.3096], ["O", 0.709, 0.4874, 0.2544], ["O", 0.4422, 0.7694, 0.7239], ["Nd", 0.1703, 0.4676, 0.6131], ["Ti", 0.9998, 0.8688, 0.8285], ["Ti", 0.8631, 0.4531, 0.5989], ["O", 0.5119, 0.392, 0.3873], ["Ti", 0.0193, 0.8556, 0.4746], ["O", 0.9773, 0.8782, 0.7577], ["Nd", 0.3448, 0.9446, 0.4554], ["O", 0.7739, 0.5536, 0.6126], ["O", 0.6037, 0.1488, 0.4383], ["Ti", 0.6763, 0.242, 0.8089], ["Ti", 0.557, 0.2455, 0.3924], ["Ti", 0.7512, 0.666, 0.2892], ["O", 0.604, 0.8813, 0.8095], ["O", 0.1396, 0.2765, 0.5693], ["O", 0.987, 0.8407, 0.6545], ["O", 0.3838, 0.9634, 0.6372], ["O", 0.4496, 0.7974, 0.2258], ["O", 0.0633, 0.5283, 0.3428], ["O", 0.5954, 0.322, 0.7747], ["O", 0.2314, 0.0899, 0.6143], ["Nd", 0.3496, 0.1427, 0.7887], ["Nd", 0.8378, 0.4071, 0.3156], ["Nd", 0.815, 0.8004, 0.5929], ["O", 0.3802, 0.1163, 0.385], ["O", 0.2875, 0.829, 0.7841], ["O", 0.8236, 0.5937, 0.3415], ["Nd", 0.2716, 0.0395, 0.3014], ["O", 0.0915, 0.7468, 0.4541], ["Nd", 0.4675, 0.7278, 0.5287], ["O", 0.4094, 0.7216, 0.6201], ["O", 0.8921, 0.8111, 0.4199], ["O", 0.1168, 0.3681, 0.7126], ["O", 0.3466, 0.4815, 0.7754], ["Nd", 0.9963, 0.228, 0.7953], ["O", 0.3863, 0.2659, 0.7054], ["H", 0.024, 0.993, 0.2406], ["H", 0.5842, 0.6533, 0.2055], ["H", 0.6337, 0.4406, 0.2306], ["H", 0.9347, 0.5614, 0.2188], ["H", 0.8379, 0.7345, 0.9065], ["H", 0.2379, 0.7863, 0.8451], ["H", 0.2686, 0.7946, 0.9064], ["H", 0.8329, 0.9479, 0.8668]]}, "definitions": "The barrier for holes is the channel's valence edge less the insulator's, and that for electrons is the insulator's conduction edge less the channel's. By our own rule, the glass's valence edge passes over one filled level for every 20 anions, which in oxides usually puts it 0.2 to 0.7 eV under the highest, and with nitrogen can put it further. Its conduction edge passes over up to as many empty levels that are spread over fewer than ten atoms.", "run_times": ["r²SCAN and HSE06 on the channel in our DFT code, 2 runs (3 to 12 atoms): 24 to 45 s each on 16 vCPUs (AMD EPYC, Intel Xeon).", "melt, quench and vibrations of the glass with PET-MAD, 6 runs (99 atoms): 1,005 to 1,833 s each on 4 vCPUs (AMD EPYC, Intel Xeon).", "r²SCAN relaxation of the glass in our DFT code, 6 runs (99 atoms): 163 to 929 s each on 16 vCPUs (AMD EPYC, Intel Xeon).", "levels of the glass in our DFT code, once with HSE06 and twice with dielectric-dependent PBE0, 6 runs (99 atoms): 254 to 757 s each on 16 vCPUs (AMD EPYC, Intel Xeon).", "melt and quench of the film with PET-MAD, 16 runs (133 atoms): 672 to 4,160 s each on 4 vCPUs (AMD EPYC, Intel Xeon).", "relaxation of the sheet on the film with PET-MAD and D3, 16 runs (169 atoms): 341 to 634 s each on 4 vCPUs (AMD EPYC, Intel Xeon).", "r²SCAN+rVV10 relaxation of the stack in our DFT code, 16 runs (169 atoms): 128 to 305 s each on 16 vCPUs (AMD EPYC, Intel Xeon)."]}